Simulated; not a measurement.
{"formula": "RhSn2", "space_group": "I4/mcm", "property": "plasma frequency and Fermi velocity", "method": {"name": "r²SCAN", "program": "The DFT code and BoltzTraP2 26.3.1", "known_error": "In our tests on 28 metals, its plasma frequencies missed the measured ones by 13% in the median and were mostly too high, most of all in the magnets Fe and FeSn, at 1.7 and 2.6 times the measured."}, "notes": ["BoltzTraP2 interpolated the bands from 405 irreducible k-points. The sums over the Fermi surface are at 300 K, without spin–orbit coupling. The plasma frequency is Drude's, unscreened. All electrons are taken to have one mean free path λ, which isn't calculated. Correlations that make electrons heavier are left out.", "The remaining notes are on the crystal's structure and ground state.", "A real form can lie above another if it is made at high pressure or temperature. DFT can also misrank two forms, as r²SCAN puts rutile above anatase, and hcp Co above bcc."], "structure": {"cell": {"a": 6.428, "c": 5.722}, "sites": [["Rh", "4a", 0, 0, 0.25], ["Sn", "8h", 0.1625, 0.6625, 0]], "relaxed_in": "r²SCAN", "starting_structure": "a measured one from the Crystallography Open Database"}, "values": {"plasma_frequency_eV": 5.01, "rms_fermi_velocity_1e5_m_per_s": 7.17, "resistivity_times_mean_free_path_1e-16_ohm_m2": 15.4, "lowest_plasma_frequency_eV": 4.26, "highest_plasma_frequency_eV": 5.35, "resistivity_times_mean_free_path_along_best_axis_1e-16_ohm_m2": 14.0, "resistivity_times_mean_free_path_along_worst_axis_1e-16_ohm_m2": 19.5}, "ground_state": {"method": "r²SCAN", "program": "dft", "energy_above_hull_meV_per_atom": 51, "magnetic_order": "none"}, "notes_on_the_results": {"notes": ["The plasma frequency is 5.35 eV in the ab plane and 4.26 along c, with a root mean square of 5.01.", "The resistivity times λ is 14.0 × 10⁻¹⁶ Ω m² in the ab plane and 19.5 along c, with a harmonic mean of 15.4.", "The remaining notes are on the crystal's structure and ground state.", "The crystal lies 51 meV per atom above another structure of this formula, one built by analogy with a form of IrSn₂, in space group Fm-3m."]}, "run_times": {"this_property": ["r²SCAN single point with band energies, 2 runs (6 atoms, 360 k-points): 10 s (bands at 75 k-points) and 14 s (bands at 163 k-points) on 4 vCPUs (AMD EPYC).", "r²SCAN single point with band energies, 3 runs (6 atoms, 360 k-points): from 5 s to 10 s (both of those: bands at 320 k-points) on 16 vCPUs (AMD EPYC), summing to 21 s.", "BoltzTraP2, band interpolation and Boltzmann transport, 3 runs (6 atoms, 4 bands): from 9 s (163 irreducible k-points) to 13 s (405 irreducible k-points) on 4 vCPUs (AMD EPYC), summing to 32 s.", "Together these used 9.3 vCPU-minutes."]}}